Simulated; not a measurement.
{"formula": "Cu5Au2Zn5", "space_group": "C2/m", "property": "orbital make-up of the electronic states", "method": {"name": "r²SCAN, with Löwdin's projections of the states", "program": "our DFT code", "known_error": "In our tests on 61 crystals, our DFT code and VASP agreed within 0.05 eV on a centre and 1 point on a share nine times in ten, but another choice of orbitals often changes a share by 10 to 60% of itself, and typically moves a centre by 0.1 eV, or by 0.3 for an early metal's d and 0.7 for a metal's p."}, "notes": ["Our DFT code projects the states on free atoms' orbitals, made orthogonal by Löwdin's method, and our own script averages over energy, so counts and shares are approximate.", "A shell's centre is the mean energy of the middle 80% of its filled states, over all its element's atoms, and its marks are the means around their 10% and 90% points. Its count includes its share of the bonds, so a formally empty shell has one too.", "In our tests against measurement (in arXiv:1505.05245 and arXiv:2007.11150), r²SCAN put the d states of Zn and Cd 1.6 to 3.2 eV too high.", "Energies are from the Fermi level, and states are counted down to −12 eV, or −17 for Zn 3d. A shell may have gaps between its marks, so its centre is a mean and needn't be a level. Weight in a distant band can pull a mark far out, and the centre too.", "Densities of states are of both spins, and are converged to about 5%, except beside narrow peaks and in dips. Those at the Fermi level are averaged over about 0.1 eV, so beside a steep edge they take in its tail.", "These states are calculated without spin–orbit coupling, which would split Au 5d."], "caution": "Some of these results are doubtful; see the notes after them.", "structure": {"cell": {"a": 11.691, "b": 3.582, "c": 8.62, "beta": 117.05}, "sites": [["Cu", "2a", 0, 0, 0], ["Cu", "4i", 0.1703, 0, 0.5021], ["Cu", "4i", 0.244, 0, 0.2566], ["Au", "4i", 0.0851, 0, 0.7551], ["Zn", "2d", 0, 0.5, 0.5], ["Zn", "4i", 0.3347, 0, 0.9869], ["Zn", "4i", 0.4066, 0, 0.74]], "relaxed_in": "r²SCAN", "starting_structure": "a calculated one from the Alexandria database"}, "values": {"filled_shells": {"Cu 3d": {"electrons_per_atom": 9.8, "centre_eV": -3.14, "lower_mark_eV": -4.4, "upper_mark_eV": -2.3}, "Au 5d": {"electrons_per_atom": 9.8, "centre_eV": -5.4, "lower_mark_eV": -7.4, "upper_mark_eV": -3.4}, "Zn 3d": {"electrons_per_atom": 10.0, "centre_eV": -7.8, "lower_mark_eV": -8.3, "upper_mark_eV": -6.9}}, "states_at_the_fermi_level_per_eV_per_atom": 0.26, "mean_states_per_eV_per_atom_in_ranges_from_the_fermi_level": {"−1.5 to 0 eV": 0.3, "−0.3 to 0 eV": 0.27, "0 to 0.3 eV": 0.24, "0 to 1.5 eV": 0.22}, "shares_at_the_fermi_level_percent": {"Cu 3d": 13, "Au 5d": 4, "Zn 3d": 1, "the rest": 82}, "states_at_the_fermi_level_per_eV_per_atom_of_its_element": {"Cu 3d": 0.079, "Au 5d": 0.061, "Zn 3d": 0.006}}, "ground_state": {"method": "r²SCAN", "program": "our DFT code", "energy_above_hull_meV_per_atom": 12, "magnetic_order": "none"}, "notes_on_the_results": {"notes": ["Within 1.5 eV of the Fermi level the density of states, per eV and atom and averaged over about 0.1 eV, is highest (0.36) at the lower end of that range. Within 1.5 eV of the Fermi level it is lowest (0.20) at the upper end of that range.", "The rest of the states lies in shells that aren't named, such as most elements' outer s, or in no orbital, as between the atoms. At the Fermi level it is so large that the named shells are a poor description. Most metals' empty p shells aren't projected on, so their neighbours' counts and shares take in part of that weight.", "The remaining notes are on the crystal's structure and ground state.", "The crystal's relaxation moved far from the starting structure."]}, "run_times": {"this_property": ["Our DFT code, r²SCAN single point with density of states (12 atoms, 11×11×11 k-mesh, 20×20×20 k-mesh for the density of states): 4.3 min on 16 vCPUs (AMD EPYC)."]}}